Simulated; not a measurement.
{"formula": "Mn4O7F", "space_group": "Pc", "property": "magnetic ground state among collinear orders", "method": {"name": "r²SCAN+U (U = 1.7 eV on Mn)", "program": "dft", "known_error": "On oxides and halides with a U in our tests, it told rightly whether a magnet has a net moment or is an antiferromagnet in 158 of 184, missed measured ordered moments by 0.3 μB on average, and gave an order to 10 of 11 that really have none. Its competing phases and elements may have used any of our builds. Put on one zero, their energies agreed within 0.13 meV per atom in nine of ten, but about one magnetic run in fifty ended in another state."}, "notes": ["The moments are spins alone, and a site's is that within a sphere whose radius is about 0.4 of its atom's shortest bond.", "A label such as Mn1 counts that element's sites, in the structure's order.", "The polarisation is averaged over about 0.1 eV."], "caution": "Some of these results are doubtful; see the notes after them.", "values": {"magnetic_order": "ferromagnetic", "kind_of_order_is_decided_in_this_method": true, "net_moment_μB_per_formula_unit": 13.0, "magnetisation_T": 1.31, "site_moments_μB": {"Mn1": 2.71, "Mn2": 2.76, "Mn3": 2.8, "Mn4": 3.19, "O1": -0.05, "O3": -0.06, "O4": -0.07, "O5": -0.06, "O6": -0.06, "O7": -0.05}, "spin_polarisation_at_fermi_level_percent": 100, "whole_band_gap_of_the_insulating_spin_eV": 2.92, "list_of_orders": [{"order": "parallel spins", "energy_meV_per_magnetic_atom": 0}, {"order": "spins opposed in all of the Mn1–Mn3 pairs at 2.84 Å, none of the Mn1–Mn2 pairs at 3.34 Å, none of the Mn1–Mn4 pairs at 3.40 Å, 1/3 of the Mn3–Mn4 pairs at 3.42 Å, none of the Mn1–Mn2 pairs at 3.50 Å and all of the Mn2–Mn3 pairs at 3.50 Å", "energy_meV_per_magnetic_atom": 12.9}, {"order": "spins opposed in all of the Mn1–Mn3 pairs at 2.84 Å, all of the Mn1–Mn2 pairs at 3.34 Å, none of the Mn1–Mn4 pairs at 3.40 Å, 1/3 of the Mn3–Mn4 pairs at 3.42 Å, all of the Mn1–Mn2 pairs at 3.50 Å and none of the Mn2–Mn3 pairs at 3.50 Å", "energy_meV_per_magnetic_atom": 13.3}]}, "structure": {"cell": {"a": 4.859, "b": 5.394, "c": 10.098, "beta": 119.44}, "sites": [["Mn", "2a", 0, 0.127, 0], ["Mn", "2a", 0.2094, 0.3567, 0.7371], ["Mn", "2a", 0.4841, 0.1492, 0.4868], ["Mn", "2a", 0.7307, 0.3358, 0.2369], ["O", "2a", 0.1739, 0.3921, 0.357], ["O", "2a", 0.1946, 0.111, 0.8752], ["O", "2a", 0.2783, 0.1194, 0.6098], ["O", "2a", 0.2851, 0.3819, 0.1283], ["O", "2a", 0.701, 0.1158, 0.3777], ["O", "2a", 0.7753, 0.0972, 0.1038], ["O", "2a", 0.7809, 0.3914, 0.6225], ["F", "2a", 0.6767, 0.3691, 0.8645]], "relaxed_in": "r²SCAN+U (U = 1.7 eV on Mn)", "starting_structure": "a calculated one from the Materials Project"}, "ground_state": {"method": "r²SCAN+U", "program": "dft", "energy_above_hull_meV_per_atom": 53}, "notes_on_the_results": {"notes": ["By their coarse meshes of k-points, the list's energies can be several meV off.", "This is the lowest state found from 42 collinear starts. The list's distances and energies, per Mn, are from rougher runs with fewer k-points, on the structure relaxed from parallel spins. With the two compared states relaxed and with the full k-points, the best other state of short period (spins opposed in all of the Mn1–Mn3 pairs at 2.84 Å, none of Mn1–Mn2 at 3.34 Å, none of Mn1–Mn4 at 3.40 Å, all of Mn3–Mn4 at 3.42 Å, none of Mn1–Mn2 at 3.50 Å and all of Mn2–Mn3 at 3.50 Å) lies 12.1 meV per Mn higher. An order that turns over less often, as with two layers up and two down, or unevenly, as with one spin in four, lies closer to parallel spins, at +9.5 meV per Mn with the full k-points, but isn't counted as the best other state. The gap depends on the magnetic order: on the k-points of the final runs in r²SCAN+U, an order with opposed spins at +12.1 meV per Mn has a gap of about 0.4 eV, where the given order has none. The list leaves out further states, from +15.3 up.", "The electrons with a U may settle in several states, and this is the lowest that a search found in this cell.", "It is a half-metal, with its gap in the minority spin.", "The crystal comes out as a metal with its U, which suits insulators: a U favours moments, and an order of charges or orbitals that would open a gap can be missed."]}}